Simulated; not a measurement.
{"formula": "RbZr2(PO4)3", "space_group": "R-3c", "property": "point defect", "of": {"defect": "Cl on O's site", "site": ["O", "36f", 0.0548, 0.2143, 0.2009]}, "method": {"name": "HSE06 supercell at one k-point, with the atoms held where r²SCAN left them after a search in PBEsol, and corrected for its size", "program": "VASP 6.6.1, with our DFT code for the band gap and the permittivities, and pydefect 0.10.1 for the correction"}, "notes": ["Charges from +1 to −1 were calculated, in a supercell of 108 atoms whose images lie 9.6 Å apart. There, at one mean-value k-point, away from Γ, VASP relaxed twelve defect structures with PBEsol, and then, with r²SCAN, the best at each charge that the defect held. A relaxation stops, often at its first step in the second functional, once it is predicted to gain under 4 meV more in the first or 8 meV in the second, and that gain is counted. One that runs out of steps may have up to 50 meV left. The size correction (after Kumagai and Oba) uses a static permittivity of 9.5 to 9.7 by axis. Of two sites it is on the one that is lowest at a charge of +1, by 0.48 eV in PBEsol. Its other charges were started only there, and on another site its levels may differ.", "Only the nearest neighbours are listed, so longer bonds may be left out.", "The remaining notes are on the crystal's structure and ground state.", "The gap in r²SCAN is typically 20 to 30% too narrow, by our tests."], "caution": "Some of these results are doubtful; see the notes after them.", "structure": {"cell": {"a": 8.707, "c": 24.529}, "sites": [["Rb", "6b", 0, 0, 0], ["Zr", "12c", 0, 0, 0.1511], ["P", "18e", 0.2848, 0, 0.25], ["O", "36f", 0.0262, 0.2017, 0.9004], ["O", "36f", 0.0548, 0.2143, 0.2009]], "relaxed_in": "r²SCAN", "starting_structure": "a calculated one from the Materials Cloud three-dimensional crystals database, as copied in the data set Massive Atomic Diversity"}, "values": {"host_band_gap_eV": 6.33, "stable_charges": [1, -1], "transition_levels": [{"charges": "+1/-1", "above_valence_band_eV": 4.26, "below_conduction_band_eV": 2.07}]}, "ground_state": {"method": "r²SCAN", "program": "our DFT code", "energy_above_hull_meV_per_atom": 0, "magnetic_order": "none"}, "notes_on_the_results": {"notes": ["VASP then ran HSE06 on three of the defect's structures and on the perfect cell, with the atoms held. Those are the states that were stable in r²SCAN or might become so, and the hybrid hasn't tested any other charge. The valence-band top is the perfect cell's highest level, moved by r²SCAN's step from its k-point to the true top, and the gap of 6.3 eV is HSE06's by our DFT code.", "As the Fermi level rises through the gap, the defect's charge goes from +1 to −1. (+1/−1) lies 4.26 eV above the valence-band top and 2.07 eV below the conduction-band bottom. It takes more than one electron at once (negative U), and there the charge 0 lies 0.63 eV higher.", "Counting from the valence-band top, the study from r²SCAN's energies, in the same gap, has (+1/−1) at 4.18 eV.", "At a charge of +1, it has 1 P at 2.08 Å and 1 Zr at 2.67 Å, where O had 1 P at 1.53 Å and 1 Zr at 2.08 Å, and lies 0.7 Å off the site. At a charge of −1, it has 1 Zr at 2.40 Å, 2 O at 2.81 to 2.90 Å and 1 Rb at 3.15 Å, where O had 1 P at 1.53 Å, 1 Zr at 2.08 Å and 2 O at 2.49 to 2.89 Å (of which 1 P is now 3.27 Å away), and lies 0.8 Å off the site, and one P atom has moved 1.4 Å away from the defect's site.", "HSE06 often makes so wide a gap too narrow, by a few tenths of an eV or, in the widest, by over 2 eV, so levels may lie further from one edge or both than is given, and one just inside the true gap may be missed."], "on_the_method": {"known_error": "Twenty donors' levels were 0.13 eV from measured ones on average, but the eight deeper than 0.1 eV were 0.3 off and the worst 1.2."}}, "run_times": {"this_property": ["Our DFT code, r²SCAN single point (36 atoms, 25 k-points): 17 s on 4 vCPUs (Intel Xeon).", "Our DFT code, HSE06 single point with band energies (36 atoms, 16 k-points, bands at 2 k-points): 89 s on 16 vCPUs (AMD EPYC).", "Our DFT code, r²SCAN single point with band energies (36 atoms, 50 k-points, bands at 4 k-points): 13 s on 16 vCPUs (Intel Xeon).", "Our DFT code, r²SCAN DFPT Γ-point phonons, permittivity and Born charges with their ground state (36 atoms, 25 k-points, further k-points of its own for the field's response): 81 s on 16 vCPUs (AMD EPYC).", "pydefect, finite-size charge corrections, 13 runs: 2 to 4 s each on 4 vCPUs, summing to 37 s.", "Its runs, timed or not, include those on the perfect crystal, and the semilocal search for the defect's structures."]}}